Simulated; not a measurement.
{"formula": "KCdPuCl6", "space_group": "P-31c", "property": "band gap", "method": {"name": "HSE06, without phonons or spin–orbit coupling", "program": "dft", "known_error": "We have no test on such magnets, and in our tests on four magnetic dioxides of actinides HSE06 missed the measured gap by 0.3 eV on average."}, "notes": ["The least direct gap is taken within one spin.", "HSE06's band edges were sought on its k-mesh, at points where the ground state's bands lie at or near their edges, and where its own levels pointed to a narrower gap. So a place that symmetry doesn't fix is usually taken from those bands, and is only rough.", "Spin–orbit coupling, which is left out, splits a partly filled f shell, and may change this gap markedly.", "Coordinates of k are in the reciprocal axes of the conventional cell.", "The remaining notes are on the crystal's structure and ground state.", "A partly filled 5f shell has several states in r²SCAN, and a calculation can end in one that is up to 0.1 eV per atom above the lowest, with another gap and another ranking of the magnetic orders.", "r²SCAN puts the filled 5f levels of plutonium too high and the empty ones too low, so the real gap may be much wider than r²SCAN's, as it was by 1.5 to 2 eV in our tests of three dioxides.", "r²SCAN+rVV10 can choose the wrong magnetic order, or give one to a crystal that really has none."], "caution": "The crystal's structure or ground state is in some doubt; see the notes after the results.", "structure": {"cell": {"a": 6.969, "c": 12.971}, "sites": [["K", "2b", 0, 0, 0], ["Cd", "2c", "1/3", "2/3", 0.25], ["Pu", "2d", "2/3", "1/3", 0.25], ["Cl", "12i", 0.0106, 0.3717, 0.1337]], "relaxed_in": "r²SCAN+rVV10", "starting_structure": "a calculated one from the Alexandria database"}, "values": {"band_gap_eV": 3.68, "gap_type": "indirect", "valence_top_at": "Γ", "conduction_bottom_at": "M", "least_direct_gap_eV": 3.71, "least_direct_gap_at": "near k = (0.33, 0, 0)", "band_gap_with_spin_orbit_eV": null}, "ground_state": {"method": "r²SCAN+rVV10", "program": "dft", "energy_above_hull_meV_per_atom": 53, "band_gap_eV": 1.13, "band_gap_with_spin_orbit_eV": 0.98, "magnetic_order": "ferromagnetic", "kind_of_order_is_decided_in_this_method": false}, "notes_on_the_results": {"notes": ["Both edges belong to the majority spin.", "HSE06 with spin–orbit coupling isn't set up here for magnets. The change that the coupling makes in r²SCAN+rVV10 would leave a gap of 3.53 eV, but what it does to this partly filled shell there needn't hold in HSE06.", "The remaining notes are on the crystal's structure and ground state.", "The ground state's moments on plutonium are the spins alone, without the orbital moments that spin–orbit coupling brings. The real moments on plutonium, and their order, may be quite different, or they may vanish.", "The magnetic order is undecided, since the lowest states are too close to rank with confidence.", "A distortion to a lower symmetry strains the crystal by up to 0.3% and shifts atoms by up to 0.02 Å, which is averaged out in the structure that is given."]}, "run_times": {"this_property": ["HSE06 single point with band energies (18 atoms, 18 k-points, bands at 4 k-points, spin-polarised): 12 min on 16 vCPUs (Intel Xeon).", "HSE06 single point with band energies (18 atoms, 18 k-points, bands at 4 k-points, spin-polarised): 4.5 min on 32 vCPUs (Intel Xeon).", "PBEsol+U single point, 2 runs (18 atoms, 9 k-points, spin-polarised): 34 to 57 s each on 4 vCPUs (Intel Xeon).", "PBEsol+U search for the lowest filling of the orbitals (18 atoms, 9 k-points, spin-polarised, light settings): 3.5 min on 4 vCPUs (Intel Xeon).", "Together these used 5.9 vCPU-hours."]}}